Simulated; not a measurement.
{"formula": "Rb2NaCeF8", "space_group": "I-4m2", "property": "magnetic ground state among collinear orders", "method": {"name": "r²SCAN", "program": "dft", "known_error": "On insulators without a U in our tests, it told rightly whether a magnet has a net moment or is an antiferromagnet in 124 of 135, missed measured ordered moments by 0.4 μB on average, and gave an order to 9 of 22 that really have none. Its competing phases and elements may have used any of our builds. Put on one zero, their energies agreed within 0.13 meV per atom in nine of ten, but about one magnetic run in fifty ended in another state."}, "notes": ["The moments are spins alone, and a site's is that within a sphere whose radius is about 0.4 of its atom's shortest bond.", "r²SCAN leaves the 4f electron of trivalent Ce at the Fermi level, which can make an insulator a metal. A partly filled 4f shell has several states in r²SCAN, and a calculation can end in one that is up to 0.1 eV per atom above the lowest.", "By the formula's charges, its anions' p bands have holes, which r²SCAN tends to spread too far. A real crystal would probably trap those, on single anions or between two, and so have a wider gap."], "caution": "Some of these results are doubtful; see the notes after them.", "values": {"magnetic_order": "ferromagnetic", "kind_of_order_is_decided_in_this_method": false, "net_moment_μB_per_formula_unit": 1.0, "magnetisation_T": 0.055, "site_moments_μB": {"Ce": -0.04, "F": 0.13}, "list_of_orders": [{"order": "parallel spins", "energy_meV_per_magnetic_atom": 0}, {"order": "no moments", "energy_meV_per_magnetic_atom": 15.4}]}, "structure": {"cell": {"a": 6.168, "c": 11.199}, "sites": [["Rb", "2a", 0, 0, 0], ["Rb", "2c", 0, 0.5, 0.25], ["Na", "2b", 0, 0, 0.5], ["Ce", "2d", 0, 0.5, 0.75], ["F", "16j", 0.2011, 0.2741, 0.6343]], "relaxed_in": "r²SCAN", "starting_structure": "a calculated one from the Alexandria database"}, "ground_state": {"method": "r²SCAN", "program": "dft", "energy_above_hull_meV_per_atom": 98}, "notes_on_the_results": {"notes": ["No state with opposed spins was obtained to compare with parallel ones, so the kind of order isn't decided.", "A rougher run with slight opposed spins ended close enough in energy to parallel spins that those may not be the lowest, so the kind of order isn't decided.", "By their coarse meshes of k-points, the list's energies can be several meV off.", "This is the lowest state found from seven collinear starts. The list's distances and energies, per F, are from rougher runs with fewer k-points, on the structure relaxed from parallel spins. With the two compared states relaxed and with the full k-points, the best other state lies 15.1 meV per F higher. One rougher run, whose opposed spins are slight within the atomic spheres, ended 7.4 meV per F above parallel spins, and isn't counted among the other states. So parallel spins may lead by less or not at all."]}}